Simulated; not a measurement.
{"formula": "RbSeF5", "space_group": "Pnma", "property": "refractive index and optical absorption", "method": {"name": "r²SCAN by independent particles, moved to HSE06's gap, without excitons, local fields, phonons or spin–orbit coupling", "program": "dft", "known_error": "In our tests on 54 crystals with direct gaps over 1.2 eV, it missed the refractive index measured below the gap by 3% on average, while Abbe numbers were about a quarter too high, and absorption near the edge was often only half the measured."}, "notes": ["The onsets rest on HSE06's gap, which is too narrow in such halides, and leave out excitons, which lower a real edge and so take back part of that error. In our tests on five, that gap lay from 1.5 eV under the measured edge of absorption to 0.3 above it.", "The remaining notes are on the crystal's structure and ground state.", "The gap of a halide in r²SCAN is typically 25 to 35% too narrow, by our tests."], "values": {"refractive_index_at_long_wavelengths": 1.53, "electronic_permittivity": 2.34, "refractive_index_at_589_nm": 1.54, "refractive_index_at_589_nm_by_polarisation": {"along a": 1.47, "along b": 1.58, "along c": 1.57}, "birefringence_at_long_wavelengths": 0.104, "birefringence_at_589_nm": 0.111, "abbe_number": 53, "onset_of_direct_absorption_at_1_per_μm_eV": 6.41, "onset_above_band_gap_eV": 0.13, "onset_of_direct_absorption_at_10_per_μm_eV": 6.87, "direct_absorption_at_589_nm_per_μm": 0, "efficiency_of_an_ideal_solar_cell_0.5_μm_thick_by_direct_absorption_percent": 0.0}, "structure": {"cell": {"a": 10.01, "b": 6.083, "c": 7.75}, "sites": [["Rb", "4c", 0.1636, 0.25, 0.1379], ["Se", "4c", 0.0845, 0.25, 0.6394], ["F", "4c", 0.2524, 0.25, 0.6985], ["F", "8d", 0.071, 0.0336, 0.809], ["F", "8d", 0.1407, 0.0366, 0.4815]], "relaxed_in": "r²SCAN", "starting_structure": "a guess, made by putting other elements into another crystal's structure, and relaxing or resizing it with learned potentials"}, "ground_state": {"method": "r²SCAN", "program": "dft", "energy_above_hull_meV_per_atom": 0, "magnetic_order": "none"}, "notes_on_the_results": {"notes": ["Every transition is moved up by 1.10 eV, which makes the least direct gap 6.27 eV, as in HSE06. That is also its band gap.", "The transition across r²SCAN's least direct gap, at Γ, is forbidden or nearly so: its Kane energy 2|p|²/m is under 0.01 eV. The first transition at that point whose mean Kane energy is 1 eV or more lies 1.71 eV higher.", "Some polarisation reaches 1 per μm at 6.37 eV, and at 6.92 eV all of them do, a spread of 0.55 eV. By axis, it is first reached at 6.37 eV along a, 6.92 eV along b and 6.71 eV along c.", "Up to 13 eV, the mean ε₂, smoothed by 0.1 eV, has 5 peaks, of which the lowest in energy and the most prominent are 0.48 at 6.9 eV, 5.4 at 8.2 eV, 1.6 at 9.5 eV and 3.7 at 11.2 eV."]}, "run_times": {"this_property": ["HSE06 single point with band energies (28 atoms, 12 k-points, bands at 6 k-points): 49 s on 16 vCPUs (Intel Xeon).", "r²SCAN single point with independent-particle optics (28 atoms, 36 k-points, 18-point k-mesh for the optics, 215 bands, k·p interpolation between the k-points): 2.5 min on 4 vCPUs (Intel Xeon).", "r²SCAN single point with independent-particle optics (28 atoms, 36 k-points, 1 k-point for the optics, 58 empty bands): 59 s on 4 vCPUs (Intel Xeon).", "Together these used 27 vCPU-minutes."]}}